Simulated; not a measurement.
{"property": "capture of carriers at a defect's level", "host": "monoclinic HfO₂", "formula": "HfO2", "space_group": "P2_1/c", "defect": "Al on a site of Hf next to Sr on a site of Hf", "symbol": "Al_Hf–Sr_Hf", "level": "(-1/-2)", "series": ["Capture at the levels of Al_Hf–Sr_Hf in monoclinic HfO₂", "Capture at the (-1/-2) level of Al_Hf in monoclinic HfO₂, alone and with a neighbouring defect", "Capture at the (-1/-2) level of Sr_Hf in monoclinic HfO₂, alone and with a neighbouring defect"], "method": "Every value is calculated by DFT, and not measured, in our plane-wave PAW DFT code. Each is under its method's name: the screened hybrid HSE06; DD-r²SCAN, which is r²SCAN with a share of 1/ε∞ = 0.22 of unscreened exact exchange; the middle-range hybrid HISS; or plain r²SCAN, whose gap is too narrow. The cell has 144 sites, on r²SCAN's lattice, with one mean-value k-point and smooth cutoffs centred on 510 eV (HSE06 and HISS) and 540 eV (DD-r²SCAN and r²SCAN). Each charge's start came from a search of many sites, shapes and spins in r²SCAN and HSE06, on an earlier build. HSE06 relaxed those starts. To find two states that a downhill path joins, one charge's structure is then given the other charge and relaxed. Each method relaxed both states at those spins, and followed each along the line through the minima, with closed shells kept unpolarised. Lower electronic states were searched for at both minima's structures, and not at the other points. The points take a looser SCF tolerance than the default, which moved a test's energy by under 0.2 meV. Where the carrier leaves its orbital on the defect, the difference of the two curves is extended as a straight line. Levels have Kumagai and Oba's correction (Phys. Rev. B 89, 195205), and count from that method's own band edges. The ions beyond the cell are added, as a second vibration that a point charge displaces, to the relaxation energies, Huang–Rhys factors, light, barriers and cross-sections. Cross-sections follow Alkauskas, Yan and Van de Walle (Phys. Rev. B 90, 075202), on each method's anharmonic curves. All take HSE06's electron–phonon coupling with the bands within 26 meV of the edge, uncorrected for the cell's charge, and a point charge's Sommerfeld factor at HSE06's harmonic mean mass. That analysis is by our own code. There is no spin–orbit coupling, dispersion term, vibrational entropy or narrowing of the gap by vibrations.", "lab_check": {"result": "This kind missed most of the marks that were set before it was compared with measurements. Only its levels passed. The figures are HSE06's, mostly for Si, Ge and GaN, and no gate oxide or silicon nitride was checked.", "levels": "Passed in HSE06 and DD-r²SCAN, and missed in the other two. 55 of 57 were found, and missed by 0.13 eV on average (10% of the gap), and by up to 0.67. DD-r²SCAN's missed by 0.13, HISS's by 0.18 and r²SCAN's by 0.28. Differences within a host missed by 0.14 eV, which is 90% of their mean size, though those over 0.2 eV had the right sign in 93% of pairs. The only three in oxides (Ga₂O₃ and ZnO) were all about 0.4 eV too shallow (34 to 71% of their depth). HSE06's gaps of GaN and AlN are 8% too narrow, and the other hybrids' 5 to 16% too wide. Oxides' gaps may be further off.", "relaxation_energies": "Missed. 20 were too large by 0.17 eV on average (53% of the measured mean), as an offset and not a factor, and the other hybrids' were larger still. In GaN about 0.07 eV of that comes from how the measured ones are defined. Changes within a host were good to 28%, and those over 0.1 eV had the right sign in 96% of pairs. Ten phonon energies were 37% too low, largely as they leave out the ions beyond the cell.", "light": "Missed. All 16 energies were too low, by 0.45 eV on average (17%; DD-r²SCAN's missed by 12% and HISS's by 11%) and by up to 1.3 in ZnO, though changes over 0.2 eV within a host all had the right sign. Ten widths in GaN were within 11% on average, but their order was unreliable.", "cross_sections": "Missed badly. 30 of 44 got a value. The 16 that release under three times their relaxation energy were off by a median factor of 10, and by up to 10⁵. The other 14 were off by a median factor of about 6,000, and by up to 10¹⁰ or more, nearly all too low, as were all 7 at attractive centres.", "barriers": "Missed. The cross-sections' own had a value for only 11, which missed by 0.02 eV on average, or as much as their size. Of the 16 classical barriers on the curves, 8 were under 0.1 eV, and the rest were 0.12 to 2.3 eV. So a high barrier or a small cross-section here doesn't show that the real capture is slow."}, "known_error": "A random sample, of 69 levels of 25 defects, was repeated in HSE06 in a cell about twice as large, at one k-point. In gaps over 2 eV the levels moved by 0.3% of the gap on average, the relaxation energies by 1.5% of their mean and the barriers by 5% of theirs. In narrower gaps those were 1.3%, 7% and 27%, the last mostly in a few cases. Cross-sections typically moved under twofold, but at worst by over 10⁵ (in Ge). By the later, fuller set of those repeats, about one in nine distances between the minima, and one in seven Huang–Rhys factors, moved by 10% or more. Searching 26 crossings in all coordinates changed their barriers by about 20% of their mean, and lowered 5 by over 0.1 eV. In a small cell, VASP's HSE06 repeated 172 sums of the two relaxation energies to 0.3% of their mean in the wider gaps, and to 0.5% in the narrower. In one more it ended in another electronic state, and was 55% higher. A barrier that rests on an extended curve is rough. Searching 61 defects again, with three times the random moves, found a lower state at 7 of their 183 stable charges (4%).", "definitions": "Q is the mass-weighted distance along the straight line from the higher charge's minimum (x = 0) to the lower's (x = 1). A charge's relaxation energy is its energy at the other's structure above its own minimum. Its phonon energy is from the cell's curvature along Q about that minimum, and its Huang–Rhys factor counts the phonons in its relaxation. A barrier on the curves is the least classical energy at which the two states meet, with the carrier at its band's edge. Tunnelling or a crossing off the line can make a real activation energy far lower, and a repulsive centre's field adds to it. Marcus's is (released − λ)²/4λ, for the mean relaxation energy λ, where the two are within twofold. A capture is inverted if it releases more than the final charge's relaxation energy. Light's energies are vertical ones, between the level and that band's edge. They're given where they lie in the gap and both charges keep the carrier on the defect, and don't show that it glows. A width is at half height, for a Gaussian. It takes one vibration along the line for all those in the cell, and so is narrower than they would give wherever soft and stiff ones both take part. A cross-section is for direct capture by many phonons alone, into one final structure, and is the coefficient over √(3kT/m), with the density-of-states mass. It leaves out capture through excited or hydrogen-like states, other vibrations, Auger capture and light, so a real one can be far larger. The carrier is taken to be in its band, though many oxides trap holes by themselves. A host's atom between the sites, with an empty site beside it, has sometimes just swung aside by about 1 Å, with its bonds whole. A small v is a vacancy.", "notes_with_values_in_HSE06_unless_they_name_another_method": ["In this host HSE06 traps a hole with no defect, about 0.11 eV from its band's edge. So a defect binds one only by as much as its level is deeper than that.", "Some of these results are doubtful; see the notes after them."], "band_gap_eV": {"HSE06": 5.72, "DD-r²SCAN": 6.58, "HISS": 6.58, "r²SCAN": 4.59}, "level_above_valence_band_eV": {"HSE06": 2.06, "DD-r²SCAN": 2.34, "HISS": 2.67, "r²SCAN": 1.05}, "distance_between_the_minima_u½Å": {"HSE06": 3.54, "DD-r²SCAN": 3.54, "HISS": 3.53, "r²SCAN": 3.68}, "longest_move_of_an_atom_Å": {"HSE06": 0.38, "DD-r²SCAN": 0.39, "HISS": 0.4, "r²SCAN": 0.38}, "part_of_each_relaxation_energy_from_ions_beyond_the_cell_eV": 0.28, "states": [{"charge": -1, "net_spin_μB": 0, "structure_in_HSE06": "One O lies between the sites, with 1 O at 1.45 Å, 1 Al at 1.90 Å, 2 Hf at 2.23 to 2.85 Å and 1 Sr at 2.83 Å. One Al lies 0.47 Å from a 7-fold site of Hf, with 5 O at 1.79 to 1.98 Å. One Sr lies 0.39 Å from a 7-fold site of Hf, with 7 O at 2.26 to 2.83 Å. A 3-fold site of O is empty, 1.14 Å from the O, 2.41 Å from the Al and 1.69 Å from the Sr.", "relaxation_energy_eV": {"HSE06": 2.46, "DD-r²SCAN": 2.57, "HISS": 3.08, "r²SCAN": 1.47}, "phonon_energy_meV": {"HSE06": 66, "DD-r²SCAN": 66, "HISS": 72, "r²SCAN": 58}, "Huang_Rhys_factor": {"HSE06": 36.0, "DD-r²SCAN": 38.0, "HISS": 42.0, "r²SCAN": 24.0}}, {"charge": -2, "net_spin_μB": 1, "structure_in_HSE06": "One Al lies 0.35 Å from a 7-fold site of Hf, with 6 O at 1.83 to 2.26 Å. One Sr lies 0.34 Å from a 7-fold site of Hf, with 7 O at 2.27 to 2.59 Å. Those two atoms are 3.75 Å apart.", "relaxation_is_a_rough_one_from_an_extended_curve_in": "HSE06, HISS and r²SCAN", "relaxation_energy_eV": {"HSE06": 4.1, "DD-r²SCAN": 4.29, "HISS": 4.51, "r²SCAN": 3.68}, "phonon_energy_meV": {"HSE06": 40, "DD-r²SCAN": 41, "HISS": 42, "r²SCAN": 36}, "Huang_Rhys_factor": {"HSE06": 99.0, "DD-r²SCAN": 100.0, "HISS": 100.0, "r²SCAN": 97.0}}], "electron_capture": {"reaction": "Al_Hf–Sr_Hf(-1) + e⁻ → Al_Hf–Sr_Hf(-2)", "centre": "repulsive", "energy_released_eV": {"HSE06": 3.66, "DD-r²SCAN": 4.24, "HISS": 3.9, "r²SCAN": 3.53}, "barrier_rests_on_an_extended_curve_in": "HSE06, HISS and r²SCAN", "barrier_on_the_curves_eV": {"HSE06": 0.01, "DD-r²SCAN": 0.0, "HISS": 0.02, "r²SCAN": "0.0 to 0.1, by where the extension begins"}, "Marcus's_barrier_eV": {"HSE06": 0.01, "DD-r²SCAN": 0.05, "HISS": 0.0}, "no_cross_section": "No usable electron–phonon coupling was obtained."}, "hole_capture": {"reaction": "Al_Hf–Sr_Hf(-2) + h⁺ → Al_Hf–Sr_Hf(-1)", "centre": "attractive", "energy_released_eV": {"HSE06": 2.06, "DD-r²SCAN": 2.34, "HISS": 2.67, "r²SCAN": 1.05}, "barrier_rests_on_an_extended_curve_in": "r²SCAN", "barrier_on_the_curves_eV": {"HSE06": 0.05, "DD-r²SCAN": 0.02, "HISS": 0.03, "r²SCAN": "0.1 to 0.3, by where the extension begins"}, "Marcus's_barrier_eV": {"HSE06": 0.11, "DD-r²SCAN": 0.09, "HISS": 0.08}, "no_cross_section": "No usable electron–phonon coupling was obtained."}, "agreement_between_methods": {"the_level_lies": {"in the gap's lower half": "HSE06, DD-r²SCAN, HISS and r²SCAN"}, "the_lower_barrier_on_the_curves_is": {"neither, within 0.05 eV or both too high": "HSE06, DD-r²SCAN and HISS"}, "the_electron's_capture_is": {"not inverted": "HSE06, DD-r²SCAN, HISS and r²SCAN"}, "the_hole's_capture_is": {"not inverted": "HSE06, DD-r²SCAN, HISS and r²SCAN"}, "range_of_λ_among_the_hybrids_as_percent_of_its_mean": 15}, "atoms_in_HSE06": {"orbital_that_takes_the_carrier": "By Löwdin's projections at x = 0.5 and one k-point, which can make like atoms differ, it has 45% on O1 (mostly p) and 41% on O2 (mostly p), and 1% on the half of the atoms that is furthest from the defect.", "bonds_and_near_distances_that_change_most_Å_from_-1_to_-2": ["O1–O2 1.452 → 2.096", "O1–Sr1 2.827 → 2.503", "O11–Al1 2.459 → 2.264", "O1–Hf2 2.849 → 3.029", "Hf3–O2 2.253 → 2.098", "O5–Sr1 3.219 → 3.344"], "columns": "atom | place at x = 0, in Å from the defect's middle | move to x = 1, in Å | moments at x = 0 and 1, in μB | Bader charges likewise", "nearest_atoms": ["O1 | -0.86 -0.04 -0.49 | 0.36 0.09 0.09 | 0.00 0.52 | -0.82 -1.15", "Al1 | -0.93 -1.54 0.67 | 0.00 0.13 -0.02 | 0.00 0.01 | 2.58 2.59", "Sr1 | 1.61 1.21 0.08 | 0.04 0.03 -0.01 | 0.00 0.02 | 1.62 1.60", "O2 | -2.10 0.02 -1.24 | -0.23 0.07 -0.17 | 0.00 0.40 | -0.77 -1.12", "O3 | 0.73 -2.21 0.68 | -0.02 -0.02 0.04 | 0.00 0.01 | -1.49 -1.48", "O4 | -2.02 -2.67 1.64 | 0.01 0.01 -0.01 | 0.00 0.00 | -1.51 -1.50", "O5 | -0.24 -0.47 2.11 | 0.01 -0.03 0.11 | 0.00 0.01 | -1.47 -1.45", "O6 | -1.66 -2.52 -0.89 | 0.00 0.04 -0.01 | 0.00 0.00 | -1.48 -1.48", "Hf1 | -0.58 1.11 -2.38 | -0.03 -0.10 0.09 | 0.00 0.00 | 2.72 2.74", "O7 | 0.69 3.16 0.75 | 0.01 0.02 0.01 | 0.00 0.00 | -1.35 -1.35", "O8 | 2.69 -0.19 1.56 | 0.00 0.00 0.01 | 0.00 0.00 | -1.40 -1.40", "O9 | 1.07 2.10 -2.07 | -0.03 0.01 0.02 | 0.00 0.00 | -1.35 -1.36", "O10 | 3.09 -0.23 -1.23 | 0.01 -0.01 -0.01 | 0.00 0.00 | -1.40 -1.40", "O11 | -2.67 0.00 1.47 | 0.08 -0.06 -0.06 | 0.00 0.00 | -1.41 -1.45", "Hf2 | -3.20 1.48 0.07 | 0.04 -0.05 -0.05 | 0.00 0.00 | 2.76 2.77", "Hf3 | -2.77 -1.63 -2.61 | -0.01 0.05 0.01 | 0.00 0.01 | 2.75 2.76"]}, "curves_in_HSE06": {"columns": "x | Q in u½Å | the cell's energy in eV above its own minimum, of Al_Hf–Sr_Hf(-1) | of Al_Hf–Sr_Hf(-2). Brackets mark a point that the curve leaves out, as one charge's electrons are changing their state there or before it, and a dash one that wasn't obtained.", "points": ["-0.49 | -1.72 | 2.662 | –", "-0.38 | -1.36 | 1.449 | –", "-0.27 | -0.96 | 0.631 | –", "-0.18 | -0.64 | 0.254 | (4.243)", "0.00 | 0.00 | 0.000 | (3.831)", "0.25 | 0.88 | 0.302 | 1.982", "0.50 | 1.77 | 0.940 | 0.761", "0.75 | 2.65 | 1.624 | 0.166", "1.00 | 3.54 | 2.174 | 0.000", "1.22 | 4.33 | (2.525) | 0.108", "1.53 | 5.43 | (2.915) | 0.560", "1.87 | 6.63 | – | 1.363", "2.26 | 7.99 | – | 2.522"]}, "host_crystal": {"primitive_cell_Å": ["5.1136 0.0000 -0.0068", "0.0000 5.1816 0.0000", "-0.8647 0.0000 5.2237"], "supercell_matrix": [[-1, 2, -1], [1, 2, 1], [2, -1, -1]], "nearest_image_Å": 12.4, "means_over_directions_in_r²SCAN": {"optical_permittivity": 4.55, "static_permittivity": 17.6, "mean_longitudinal_optical_phonon_meV": 83}, "masses_of_one_band_and_valley_in_HSE06": {"electron": {"density_of_states": 1.6, "harmonic_mean": 1.3}, "hole": {"density_of_states": 3.1, "harmonic_mean": 2.7}}}, "notes_on_the_results": {"notes_with_values_in_HSE06_unless_they_name_another_method": ["At the other charge's structure Al_Hf–Sr_Hf(-1) has a lower electronic state than the one whose values are given: by 0.46 eV in HSE06 (net spin 2 μB), 0.54 eV in DD-r²SCAN (net spin 0 μB), 0.56 eV in HISS (net spin 0 μB) and 0.39 eV in r²SCAN (net spin 2 μB).", "Al_Hf–Sr_Hf(-2) is never the lowest charge (a negative U), by at least 0.03 eV: -1 and -3 are equal at 2.02 eV from the valence band's edge.", "In r²SCAN the relaxation energy of Al_Hf–Sr_Hf(-1) is from a calculated point that the curves leave out, where the carrier has partly spread. The extended curve passes above it, at 1.70 eV, since the spreading lowers that point and the extension can overshoot."]}, "run_times": ["HSE06 relaxation and search for lower electronic states in our DFT code, 3 runs (144 atoms): 38 to 40 s each on one H100.", "HSE06 in our DFT code: both charges' relaxations, the points of both curves, and the searches for lower electronic states (144 atoms): 297 s on one H100.", "HSE06 relaxation of the perfect supercell, and band edges in the primitive cell, in our DFT code (144 atoms): 19 s on one H200.", "HSE06 electron–phonon couplings with the band edges in our DFT code (144 atoms): 66 s on one H100.", "DD-r²SCAN in our DFT code: both charges' relaxations, the points of both curves, and the searches for lower electronic states (144 atoms): 330 s on one H100.", "DD-r²SCAN relaxation of the perfect supercell, and band edges in the primitive cell, in our DFT code (144 atoms): 17 s on one H200.", "HISS in our DFT code: both charges' relaxations, the points of both curves, and the searches for lower electronic states (144 atoms): 389 s on one H100.", "HISS relaxation of the perfect supercell, and band edges in the primitive cell, in our DFT code (144 atoms): 49 s on one H200.", "r²SCAN in our DFT code: both charges' relaxations, the points of both curves, and the searches for lower electronic states (144 atoms): 1,295 s on 32 vCPUs (Intel Xeon 6975P-C).", "r²SCAN relaxation of the perfect supercell, and band edges in the primitive cell, in our DFT code (144 atoms): 20 s on 32 vCPUs (AMD EPYC)."]}